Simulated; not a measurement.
{"formula": "Pt2Sn3", "space_group": "P6_3/mmc", "property": "surface energy and work function", "of": {"face": "(1 0 -1 0)", "termination": "half a plane of Sn, with PtSn at 1.26 Å beneath it as cut"}, "method": {"name": "r²SCAN on a slab", "program": "dft", "known_error": "In our r²SCAN tests, work functions were 0.2 eV too low on average and up to 0.7 (37 faces of 16 crystals), and five elements' mean surface energies within 21% of measurement; compounds' are untested."}, "notes": ["The surface stress is rough: in our test on one face of a metal, it went from 0.8 to 1.9 N/m with the mesh and the thickness.", "The cut leaves half of one plane on each side, and a face that ends in a whole plane can have very different values.", "The cut breaks 17.5 Sn–Sn (3.14 to 3.44 Å) and 14.0 Pt–Sn (2.69 to 2.88 Å) bonds per nm², for the two new faces together.", "The slab is bare and stoichiometric. A learned potential (PET-OMat) chose its cut and starting positions, from which r²SCAN relaxed it. A reconstruction may have been missed, and no other thickness was tried.", "The values leave out spin–orbit coupling."], "structure": {"cell": {"a": 4.368, "c": 13.068}, "sites": [["Pt", "4f", "1/3", "2/3", 0.1428], ["Sn", "2b", 0, 0, 0.25], ["Sn", "4f", "1/3", "2/3", 0.5714]], "relaxed_in": "r²SCAN", "starting_structure": "a measured one from the Crystallography Open Database", "slab": {"atoms": 30, "thickness_A": 11.3, "surface_cell": {"a": 4.37, "b": 13.07, "gamma": 90.0}}}, "values": {"surface_energy_J_per_m2": 0.79, "work_function_eV": 4.53, "tensile_surface_stress_averaged_over_directions_N_per_m": 0.8, "outer_atoms_move_out_from_slab_middle_A": {"Sn": -0.39}}, "ground_state": {"method": "r²SCAN", "program": "dft", "energy_above_hull_meV_per_atom": 0, "magnetic_order": "none"}, "run_times": {"this_property": ["The learned potential PET-OMat, first guess at the structure, which DFT may not use (10 atoms): 11 s on 4 vCPUs (AMD EPYC).", "The learned potential PET-OMat, screening and relaxations of candidate slabs, 3 runs (at most 112 atoms): from 25 s (1 face) to 3.1 min (14 faces) on 16 vCPUs, summing to 4.8 min.", "r²SCAN relaxation in a fixed cell, 4 runs (cell with vacuum): from 21 s (10 atoms, 81 k-points, 4 steps) to 11 min (30 atoms, 27 k-points, 7 steps) on 16 vCPUs, summing to 22 min.", "r²SCAN single point, 3 runs (10 atoms): from 18 s (169 k-points, cell with vacuum) to 2.6 min (936 k-points) on 4 vCPUs (AMD EPYC), summing to 3.2 min.", "r²SCAN single point, 4 runs: from 29 s (10 atoms, 1,170 k-points) to 4.6 min (30 atoms, 52 k-points, cell with vacuum) on 16 vCPUs, summing to 7.9 min.", "Together these used 9.5 vCPU-hours.", "These runs were for 4 cuts of its faces together."]}}